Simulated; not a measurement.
{"formula": "Ti4CuGe3", "space_group": "I4/mcm", "property": "orbital make-up of the electronic states", "method": {"name": "r²SCAN, with Löwdin's projections of the states", "program": "our DFT code", "known_error": "In our tests on 61 crystals, our DFT code and VASP agreed within 0.05 eV on a centre and 1 point on a share nine times in ten, but another choice of orbitals often changes a share by 10 to 60% of itself, and typically moves a centre by 0.1 eV, or by 0.3 for an early metal's d and 0.7 for a metal's p."}, "notes": ["Our DFT code projects the states on free atoms' orbitals, made orthogonal by Löwdin's method, and our own script averages over energy, so counts and shares are approximate.", "A shell's centre is the mean energy of the middle 80% of its filled states, over all its element's atoms, and its marks are the means around their 10% and 90% points. Its count includes its share of the bonds, so a formally empty shell has one too.", "Energies are from the Fermi level, and states are counted down to −12 eV, or −17 for Ti 3d, Ge 4s and Ge 4p. A shell may have gaps between its marks, so its centre is a mean and needn't be a level. Weight in a distant band can pull a mark far out, and the centre too.", "Densities of states are of both spins, and are converged to about 5%, except beside narrow peaks and in dips. Those at the Fermi level are averaged over about 0.1 eV, so beside a steep edge they take in its tail.", "The rest of the states lies in shells that aren't named, such as most elements' outer s, or in no orbital, as between the atoms. Most metals' empty p shells aren't projected on, so their neighbours' counts and shares take in part of that weight."], "caution": "The crystal's structure or ground state is in some doubt; see the notes after the results.", "structure": {"cell": {"a": 9.916, "c": 4.964}, "sites": [["Ti", "16k", 0.0822, 0.2195, 0], ["Cu", "4b", 0, 0.5, 0.25], ["Ge", "4a", 0, 0, 0.25], ["Ge", "8h", 0.1553, 0.6553, 0]], "relaxed_in": "r²SCAN", "starting_structure": "a calculated one from the Alexandria database"}, "values": {"filled_shells": {"Ti 3d": {"electrons_per_atom": 3.0, "centre_eV": -1.69, "lower_mark_eV": -5.0, "upper_mark_eV": -0.2}, "Cu 3d": {"electrons_per_atom": 9.7, "centre_eV": -3.52, "lower_mark_eV": -4.5, "upper_mark_eV": -2.2}, "Ge 4s": {"electrons_per_atom": 1.4, "centre_eV": -9.35, "lower_mark_eV": -11.3, "upper_mark_eV": -5.2}, "Ge 4p": {"electrons_per_atom": 3.3, "centre_eV": -3.45, "lower_mark_eV": -6.2, "upper_mark_eV": -1.5}}, "states_at_the_fermi_level_per_eV_per_atom": 0.71, "mean_states_per_eV_per_atom_in_ranges_from_the_fermi_level": {"−1.5 to 0 eV": 0.63, "−0.3 to 0 eV": 0.72, "0 to 0.3 eV": 0.75, "0 to 1.5 eV": 0.71}, "shares_at_the_fermi_level_percent": {"Ti 3d": 86, "Ge 4p": 6, "Cu 3d": 2, "Ge 4s": 1, "the rest": 6}, "states_at_the_fermi_level_per_eV_per_atom_of_its_element": {"Ti 3d": 1.21, "Cu 3d": 0.11, "Ge 4s": 0.011, "Ge 4p": 0.12}}, "ground_state": {"method": "r²SCAN", "program": "our DFT code", "energy_above_hull_meV_per_atom": 60, "magnetic_order": "ferromagnetic", "kind_of_order_is_decided_in_this_method": false}, "notes_on_the_results": {"notes": ["Within 1.5 eV of the Fermi level the density of states, per eV and atom and averaged over about 0.1 eV, is highest (0.88) at +1.45 eV. Within 1.5 eV of the Fermi level it is lowest (0.38) at −1.35 eV.", "The remaining notes are on the crystal's structure and ground state.", "The magnetic order is undecided, since the lowest states are too close to rank with confidence. DFT often gives a metal weak moments that the real one lacks, so this one's may not be real."]}, "run_times": {"this_property": ["Our DFT code, r²SCAN single point with density of states (16 atoms, 8×8×8 k-mesh, 15×15×15 k-mesh for the density of states, spin-polarised): 2.7 min on 16 vCPUs (Intel Xeon)."]}}